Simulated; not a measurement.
{"formula": "Ce2CoZrS5", "space_group": "Cmc2_1", "property": "magnetic ground state among collinear orders", "method": {"name": "r²SCAN", "program": "dft", "known_error": "On compounds of Ce, Yb and the actinides in our tests, it told rightly whether a magnet has a net moment or is an antiferromagnet in 29 of 41, and gave moments to 30 of 43 that have no magnetic order. Its competing phases and elements may have used any of our builds. Put on one zero, their energies agreed within 0.13 meV per atom in nine of ten, but about one magnetic run in fifty ended in another state."}, "notes": ["The moments are spins alone, and a site's is that within a sphere whose radius is about 0.4 of its atom's shortest bond.", "A label such as Ce1 counts that element's sites, in the structure's order.", "The polarisation is averaged over about 0.1 eV.", "Moments that are too large can reverse the polarisation's sign, as they do in iron.", "r²SCAN leaves the 4f electron of trivalent Ce at the Fermi level, which can make an insulator a metal. A partly filled 4f shell has several states in r²SCAN, and a calculation can end in one that is up to 0.1 eV per atom above the lowest.", "In our tests r²SCAN made most magnetic metals' net moments too large, a few by over half. A weak moment can be several times too large, and even a large one may not be real.", "The moment on Ce is the spin alone, without the orbital moment, which opposes the spin and is usually larger.", "r²SCAN puts the magnetic metals Cr, Fe and Co too low in energy beside many of their compounds, so this crystal's energy above the hull may be too high."], "caution": "Some of these results are doubtful; see the notes after them.", "values": {"magnetic_order": "ferrimagnetic", "kind_of_order_is_decided_in_this_method": false, "net_moment_μB_per_formula_unit": 0.07, "magnetisation_T": 0.004, "site_moments_μB": {"Ce1": [1.01, -1.01], "Ce2": [0.99, -0.99], "Co": [1.73, -1.69], "Zr": [0.04, -0.04]}, "spin_polarisation_at_fermi_level_percent": 4, "list_of_orders": [{"order": "the ground state's order (spins opposed in all of the Co–Co pairs at 3.87 Å, all at 6.17 Å, none of the Ce1–Ce2 pairs at 4.25 Å and none of the Ce1–Co pairs at 5.34 Å)", "energy_meV_per_magnetic_atom": -81}, {"order": "spins opposed in all of the Co–Co pairs at 3.87 Å, none at 6.17 Å, all of the Ce1–Ce2 pairs at 4.25 Å and none of the Ce1–Co pairs at 5.34 Å", "energy_meV_per_magnetic_atom": -80}, {"order": "spins opposed in all of the Co–Co pairs at 3.87 Å, none at 6.17 Å, all of the Ce1–Ce2 pairs at 4.25 Å and all of the Ce1–Co pairs at 5.34 Å", "energy_meV_per_magnetic_atom": -79}, {"order": "Ce opposed to Co (spins opposed in none of the Co–Co pairs at 3.87 Å, none at 6.17 Å, none of the Ce1–Ce2 pairs at 4.25 Å and all of the Ce1–Co pairs at 5.34 Å)", "energy_meV_per_magnetic_atom": -31}, {"order": "parallel spins", "energy_meV_per_magnetic_atom": 0}]}, "structure": {"cell": {"a": 3.874, "b": 16.481, "c": 11.625}, "sites": [["Ce", "4a", 0, 0.1243, 0], ["Ce", "4a", 0, 0.1177, 0.3727], ["Co", "4a", 0, 0.4372, 0.1174], ["Zr", "4a", 0, 0.1856, 0.6895], ["S", "4a", 0, 0.0361, 0.7102], ["S", "4a", 0, 0.2983, 0.3453], ["S", "4a", 0, 0.3086, 0.0374], ["S", "4a", 0, 0.3477, 0.6873], ["S", "4a", 0, 0.5022, 0.9451]], "relaxed_in": "r²SCAN", "starting_structure": "a calculated one from the Alexandria database"}, "ground_state": {"method": "r²SCAN", "program": "dft", "energy_above_hull_meV_per_atom": 72}, "notes_on_the_results": {"notes": ["Another order lies about as low in the rougher runs, and the net moment is small, so the kind of order isn't decided.", "By their coarse meshes of k-points, the list's energies can be several meV off.", "The crystal's relaxation moved far from the starting structure.", "Co spins are opposed in all of the Co–Co pairs at 3.87 Å. Ce spins are opposed in all of the Ce1–Ce1 pairs at 3.87 Å and in all of the Ce2–Ce2 pairs at 3.87 Å.", "This is the lowest state found from 53 collinear starts. The list's distances and energies, per Ce or Co atom, are from rougher runs with fewer k-points, on one structure close to the final one. With the two compared states relaxed and with the full k-points, this state lies 66 meV per Ce or Co atom below parallel spins. The list leaves out further states, from −78 up.", "In its magnetic order, a distortion shifts atoms by up to 0.08 Å, which is averaged out in the structure that is given. Before that averaging, Ce2 has 8 S at 2.88 to 3.16 Å; half of Ce1 has 9 S (7 at 2.86 to 3.08 and 2 at 3.60 to 3.66 Å) and half has 9 S (7 at 2.87 to 3.06 and 2 at 3.60 to 3.68 Å).", "The ground state's bands, in r²SCAN, touch or overlap only slightly, and that functional can close a real gap."]}}